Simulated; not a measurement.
{"formula": "Li3MnPtO6", "space_group": "C2", "property": "magnetic ordering temperature, exchange couplings and magnons", "method": {"name": "r²SCAN linear response, with a classical Monte Carlo", "program": "The DFT code and UppASD 6.0.2"}, "notes": ["The spins are turned slightly, with all the electrons free to relax, and the energy is mapped on E = −Σ J e·e over pairs of unit vectors, so a positive J favours parallel spins.", "The Curie–Weiss temperature is much rougher than an ordering temperature, and can have the wrong sign where couplings compete.", "A coupling's neighbours are the number of such pairs that an atom of its first site has, on average.", "An element's sites are numbered as they come in the structure.", "The values leave out spin–orbit coupling.", "The remaining notes are on the crystal's structure and ground state.", "With spin–orbit coupling a gap in r²SCAN is usually too narrow, so it needn't be nearer the real one than the gap without.", "r²SCAN can choose the wrong magnetic order, or give one to a crystal that really has none."], "caution": "Some of these results are doubtful; see the notes after them.", "values": {"neel_temperature_K": 89, "mean_field_temperature_K": 163, "curie_weiss_temperature_K": 3.8, "model_keeps_the_order": true, "magnon_bandwidth_meV": 179, "fastest_magnon_speed_km_per_s": 8.0, "slowest_magnon_speed_km_per_s": 3.0, "mean_spins_with_what_they_induce_μB": {"Mn": 2.96, "Pt": 0.84}, "chief_couplings": [{"pair": "Mn–Pt", "distance_Å": 2.91, "neighbours": 2, "spins": "parallel", "J_meV": 11.9}, {"pair": "Mn–Pt", "distance_Å": 2.91, "neighbours": 1, "spins": "opposed", "J_meV": -3.9}, {"pair": "Mn–Pt", "distance_Å": 5.1, "neighbours": 2, "spins": "opposed", "J_meV": -0.44}, {"pair": "Mn–Pt", "distance_Å": 5.81, "neighbours": 2, "spins": "opposed", "J_meV": -3.7}, {"pair": "Mn–Pt", "distance_Å": 7.7, "neighbours": 2, "spins": "parallel", "J_meV": -1.6}, {"pair": "Mn–Pt", "distance_Å": 7.7, "neighbours": 6, "spins": "67% opposed", "J_meV": -0.2}, {"pair": "Mn–Mn", "distance_Å": 5.04, "neighbours": 2, "spins": "parallel", "J_meV": -2.7}, {"pair": "Mn–Mn", "distance_Å": 5.04, "neighbours": 4, "spins": "opposed", "J_meV": -0.1}, {"pair": "Pt–Pt", "distance_Å": 5.04, "neighbours": 2, "spins": "parallel", "J_meV": 10.5}, {"pair": "Pt–Pt", "distance_Å": 5.04, "neighbours": 4, "spins": "opposed", "J_meV": 0.5}, {"pair": "Pt–Pt", "distance_Å": 10.06, "neighbours": 2, "spins": "parallel", "J_meV": -1.5}]}, "structure": {"cell": {"a": 5.032, "b": 8.742, "c": 5.112, "beta": 109.42}, "sites": [["Li", "2a", 0, 0, 0], ["Li", "2a", 0, 0.3247, 0], ["Li", "2b", 0, 0.8357, 0.5], ["Mn", "2b", 0, 0.1824, 0.5], ["Pt", "2b", 0, 0.5149, 0.5], ["O", "4c", 0.2162, 0.3441, 0.7267], ["O", "4c", 0.2317, 0.1746, 0.2784], ["O", "4c", 0.2344, 0.0233, 0.7086]], "relaxed_in": "r²SCAN", "starting_structure": "a calculated one from the Open Quantum Materials Database"}, "ground_state": {"method": "r²SCAN", "program": "dft", "energy_above_hull_meV_per_atom": 82, "magnetic_order": "antiferromagnetic"}, "notes_on_the_results": {"notes": ["In this calculation it is an insulator, with a gap of 0.15 eV. That is judged on a k-mesh, between whose points so narrow a gap may close. The moment on O3 (0.24 μB) counts as induced, and not as a spin. Induced moments are by Hirshfeld's partitioning.", "All of one atom's couplings add up to: Mn +29.2, Pt +51.7 meV. In such a sum each counts as positive where it favours this order. The model fades them out between 7 and 14 Å, and each sum is of the faded ones, though the chief couplings are given whole. In the model, parallel spins lie 13 meV per spin above this order, with the structure held.", "In the model this order is stable against every small turn, so no spiral, canting or other order lies lower.", "The magnons are from linear spin-wave theory without anisotropy. The highest magnons lie above this calculation's gap of about 0.15 eV, though the theory assumes that they lie far below the electrons' own excitations. So their bandwidth may be far too high.", "The response is on a k-mesh of 147 points, with a smearing of 0.05 eV. The DFT code warned that this smearing is too wide for a gap on that mesh, so the couplings may be far from those at 0 K.", "With the same couplings, quantum spins that all had one S would have mean-field and Curie–Weiss temperatures (S + 1)/S times as large as these classical ones. But the model's moments differ in size, and if the real spins do too, no such factor holds.", "For Cr, Mn, Fe and Ni, r²SCAN's couplings are usually too strong (judging by Alaei et al., arXiv:2504.15764). Classical spins order too low, which partly hides that in the temperature.", "The remaining notes are on the crystal's structure and ground state.", "Without a U, the gap in r²SCAN of a compound with moments on an open d shell can be several times too narrow."]}, "run_times": {"this_property": ["r²SCAN single point (22 atoms, 75 k-points, spin-polarised, light settings): 7 s on 16 vCPUs (Intel Xeon).", "r²SCAN single point with exchange couplings (22 atoms, 147 k-points, spin-polarised): 4.7 min on 16 vCPUs (Intel Xeon).", "UppASD, classical Heisenberg Monte Carlo temperature scan with the model's ground state and spin waves (4 spins and 426 couplings per cell, supercells of some thousands of spins): 2.2 min on 2 vCPUs (AMD EPYC).", "Together these used 81 vCPU-minutes."]}}